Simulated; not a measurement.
{"series": "Metals through graphene with a six-atom hole (one ring) whose 6 rim atoms each carry one H", "what_changes": "the metal", "about": "These values are gathered from the members' own records, and the series may have further members that aren't given here. A pair of members is compared in the methods that have both. The methods disagree on it if two put it in opposite orders, each by more than any stated margin, and it's otherwise too close to tell if one is within that margin. Signs are counted likewise. A percentage is null where the mean size is within the margin. Agreement between methods doesn't show that they're right.", "quantities": [{"quantity": "the barrier for one neutral atom to pass through, from where it lands on the upper face (0 where it falls into the opening; a low one can hide a deep trap, as it leaves out the energy to get away), in eV", "methods_and_checks": ["Plane-wave PAW DFT in our DFT code, on a neutral, free-standing sheet. r²SCAN+rVV10 (in TaS₂ and NbS₂, rev-vdW-DF2) relaxed the minima and paths, which the learned potential PET-MAD-S 1.6 proposed, and the other functionals are single points at its structures. The barriers are unchecked, as we found no measured one for a metal's passage through a known opening. Against related measurements, mostly on supported sheets or bulk crystals, r²SCAN+rVV10 missed two of our marks. Taking a top under the free atom's energy plus 0.3 eV as passable, it gave 4 of 5 reported outcomes (3 of them inferred with DFT's help), but not the only one that was blocked, Au at bilayer silica. For K on graphene it gave a binding 46% (0.46 eV) stronger, and a height just over 7% lower, than those on graphite, against marks of 25% and 7%. It met our marks on 6 bond lengths in graphene's holes (1.2% off on average; 4 are EXAFS fits of N-doped carbon powders) and on adatoms' sites and magnetism (5 of 6 right, but not Co's site). The search can miss a lower path or minimum. A second one, with other random starts and twice the effort, moved 5 of 58 random cases' barriers by over 0.1 eV: one down by 0.4 eV (53%), and four up by 8 to 14%. Another learned potential led DFT to a barrier over 0.1 eV lower in 2 of 27 (by 4 to 5%), and to such a deeper minimum in 1 of 28 (by 7% of its binding). Cells about twice as large moved 10 barriers by 0.05 eV on average (1.5% of their mean, but 45% of the smallest), and their binding energies by up to 7%, though the cases that depend most on the k-mesh weren't among them. In 4 cases VASP, on the same structures, differed by up to 0.02 eV in the barrier (at most 8%) and up to 0.13 eV in the binding energy (29% of that one)."], "members": [{"member": "Li", "r²SCAN+rVV10": 1.21, "HSE06+rVV10": 1.29, "rev-vdW-DF2": 1.11, "RPBE": 1.04}, {"member": "Na", "r²SCAN+rVV10": 1.06, "HSE06+rVV10": 1.21, "RPBE": 0.91}, {"member": "Mg", "r²SCAN+rVV10": 2.11, "HSE06+rVV10": 2.4, "rev-vdW-DF2": 2.26, "RPBE": 2.3}, {"member": "Al", "r²SCAN+rVV10": 1.54, "HSE06+rVV10": 1.63, "rev-vdW-DF2": 1.69, "RPBE": 1.65}, {"member": "K", "r²SCAN+rVV10": 1.89, "HSE06+rVV10": 2.03, "rev-vdW-DF2": 1.75, "RPBE": 1.74}, {"member": "Ca", "r²SCAN+rVV10": 1.43, "HSE06+rVV10": 1.71, "rev-vdW-DF2": 1.51, "RPBE": 1.43}, {"member": "Sc", "r²SCAN+rVV10": 0.99, "HSE06+rVV10": 1.24, "RPBE": 1.01}, {"member": "Ti", "r²SCAN+rVV10": 1.04, "rev-vdW-DF2": 1.02, "RPBE": 1.07}, {"member": "V", "r²SCAN+rVV10": 1.21, "HSE06+rVV10": 1.48, "rev-vdW-DF2": 1.03, "RPBE": 1.03}, {"member": "Cr", "note": "In r²SCAN+rVV10 the cell's moment is 6 μB at the upper landing and 4 at the top, so the barrier assumes that the spin changes freely on the way.", "r²SCAN+rVV10": 1.49, "HSE06+rVV10": 1.76, "rev-vdW-DF2": 1.2, "RPBE": 1.3}, {"member": "Mn", "note": "The highest hop stays outside the sheet, on one face, so the crossing itself is easier than the barrier.", "r²SCAN+rVV10": 1.52, "HSE06+rVV10": 1.69, "rev-vdW-DF2": 1.39, "RPBE": 1.41}, {"member": "Fe", "note": "In r²SCAN+rVV10 the cell's moment is 4 μB at the upper landing and 2 at the top, so the barrier assumes that the spin changes freely on the way. The top is a crossing of two electronic states, and not a smooth saddle. Other functionals would put that crossing elsewhere, so their single points there are probably too low.", "r²SCAN+rVV10": 1.01, "HSE06+rVV10": 1.14, "rev-vdW-DF2": 0.7, "RPBE": 0.73}, {"member": "Co", "note": "In r²SCAN+rVV10 the cell's moment is 3 μB at the upper landing and 1 at the top, so the barrier assumes that the spin changes freely on the way.", "r²SCAN+rVV10": 1.01, "HSE06+rVV10": 1.13, "rev-vdW-DF2": 0.62, "RPBE": 0.8}, {"member": "Ni", "r²SCAN+rVV10": 0.87, "HSE06+rVV10": 0.78, "rev-vdW-DF2": 0.88, "RPBE": 0.94}, {"member": "Cu", "note": "The top is a crossing of two electronic states, and not a smooth saddle. Other functionals would put that crossing elsewhere, so their single points there are probably too low.", "r²SCAN+rVV10": 0.95, "HSE06+rVV10": 1.15, "rev-vdW-DF2": 1.02, "RPBE": 1.11}, {"member": "Zn", "r²SCAN+rVV10": 1.94, "HSE06+rVV10": 2.18, "rev-vdW-DF2": 1.99, "RPBE": 2.1}, {"member": "Ga", "r²SCAN+rVV10": 1.77, "HSE06+rVV10": 1.88, "rev-vdW-DF2": 1.8, "RPBE": 1.77}, {"member": "Sr", "note": "In r²SCAN+rVV10 the cell's moment is 0 μB at the upper landing and 2 at the top, so the barrier assumes that the spin changes freely on the way.", "r²SCAN+rVV10": 1.62, "HSE06+rVV10": 1.94, "rev-vdW-DF2": 1.72, "RPBE": 1.62}, {"member": "Y", "r²SCAN+rVV10": 1.07, "HSE06+rVV10": 1.38, "rev-vdW-DF2": 1.14, "RPBE": 1.11}, {"member": "Zr", "r²SCAN+rVV10": 0.82, "HSE06+rVV10": 0.96, "rev-vdW-DF2": 0.81, "RPBE": 0.9}, {"member": "Nb", "note": "The highest hop stays outside the sheet, on one face, so the crossing itself is easier than the barrier. In r²SCAN+rVV10 the cell's moment is 3 μB at the upper landing and 1 at the top, so the barrier assumes that the spin changes freely on the way.", "HSE06+rVV10": 1.36, "rev-vdW-DF2": 0.97, "RPBE": 1.04}, {"member": "Mo", "note": "A trap lies on the path, out of which the atom has to climb about 1.4 eV in r²SCAN+rVV10, more than the barrier from above.", "r²SCAN+rVV10": 0.78, "HSE06+rVV10": 0.99, "rev-vdW-DF2": 0.71, "RPBE": 0.82}, {"member": "Ru", "note": "A trap lies on the path, out of which the atom has to climb about 1.3 eV in r²SCAN+rVV10, more than the barrier from above. Another proposed path gave no reliable top, and could be lower. One end of the highest band was in another electronic state than its minimum, and 0.12 eV from it.", "r²SCAN+rVV10": 0.91, "HSE06+rVV10": 1.07, "rev-vdW-DF2": 0.9, "RPBE": 0.94}, {"member": "Rh", "r²SCAN+rVV10": 0.82, "HSE06+rVV10": 1.08, "rev-vdW-DF2": 0.84, "RPBE": 0.94}, {"member": "Pd", "r²SCAN+rVV10": 0.71, "HSE06+rVV10": 0.89, "rev-vdW-DF2": 0.81, "RPBE": 0.96}, {"member": "Ag", "r²SCAN+rVV10": 1.3, "HSE06+rVV10": 1.56, "rev-vdW-DF2": 1.32, "RPBE": 1.42}, {"member": "Cd", "r²SCAN+rVV10": 2.56, "HSE06+rVV10": 2.81, "rev-vdW-DF2": 2.56, "RPBE": 2.71}, {"member": "In", "r²SCAN+rVV10": 2.34, "HSE06+rVV10": 2.5, "rev-vdW-DF2": 2.29, "RPBE": 2.33}, {"member": "Sn", "r²SCAN+rVV10": 1.73, "HSE06+rVV10": 1.82, "rev-vdW-DF2": 1.71, "RPBE": 1.75}, {"member": "Sb", "note": "In r²SCAN+rVV10 the cell's moment is 3 μB at the upper landing and 1 at the top, so the barrier assumes that the spin changes freely on the way.", "r²SCAN+rVV10": 1.57, "HSE06+rVV10": 1.62, "rev-vdW-DF2": 1.21, "RPBE": 1.55}, {"member": "Cs", "r²SCAN+rVV10": 3.42, "HSE06+rVV10": 3.5, "rev-vdW-DF2": 3.18, "RPBE": 3.21}, {"member": "Hf", "note": "A trap lies on the path, out of which the atom has to climb about 2.2 eV in r²SCAN+rVV10, more than the barrier from above.", "r²SCAN+rVV10": 0.71, "HSE06+rVV10": 0.95, "rev-vdW-DF2": 0.78, "RPBE": 0.81}, {"member": "W", "note": "A trap lies on the path, out of which the atom has to climb about 2.3 eV in r²SCAN+rVV10, more than the barrier from above.", "r²SCAN+rVV10": 0.65, "HSE06+rVV10": 0.85, "rev-vdW-DF2": 0.62, "RPBE": 0.75}, {"member": "Re", "note": "A trap lies on the path, out of which the atom has to climb about 2.3 eV in r²SCAN+rVV10, more than the barrier from above. In r²SCAN+rVV10 the cell's moment is 5 μB at the upper landing and 3 at the top, so the barrier assumes that the spin changes freely on the way.", "r²SCAN+rVV10": 0.61, "HSE06+rVV10": 0.8, "rev-vdW-DF2": 0.33, "RPBE": 0.61}, {"member": "Ir", "note": "A trap lies on the path, out of which the atom has to climb about 1.8 eV in r²SCAN+rVV10, more than the barrier from above. In r²SCAN+rVV10 the opening holds the atom 0.8 eV more tightly than the perfect sheet does, so getting away costs more than passing.", "r²SCAN+rVV10": 0.41, "HSE06+rVV10": 0.43, "rev-vdW-DF2": 0.38, "RPBE": 0.41}, {"member": "Pt", "r²SCAN+rVV10": 0.99, "rev-vdW-DF2": 0.97, "RPBE": 1.13}, {"member": "Au", "r²SCAN+rVV10": 1.53, "HSE06+rVV10": 1.69, "rev-vdW-DF2": 1.54, "RPBE": 1.65}, {"member": "Pb", "r²SCAN+rVV10": 1.92, "HSE06+rVV10": 2.09, "rev-vdW-DF2": 1.88, "RPBE": 1.97}, {"member": "Bi", "note": "In r²SCAN+rVV10 the cell's moment is 3 μB at the upper landing and 1 at the top, so the barrier assumes that the spin changes freely on the way.", "r²SCAN+rVV10": 1.95, "HSE06+rVV10": 1.86, "rev-vdW-DF2": 1.58, "RPBE": 1.95}]}, {"quantity": "the atom's binding energy in the deepest minimum that was found at the opening with the sheet's atoms in their places, from the free atom (positive where it binds), in eV", "methods_and_checks": ["Plane-wave PAW DFT in our DFT code, on a neutral, free-standing sheet. r²SCAN+rVV10 (in TaS₂ and NbS₂, rev-vdW-DF2) relaxed the minima and paths, which the learned potential PET-MAD-S 1.6 proposed, and the other functionals are single points at its structures. The barriers are unchecked, as we found no measured one for a metal's passage through a known opening. Against related measurements, mostly on supported sheets or bulk crystals, r²SCAN+rVV10 missed two of our marks. Taking a top under the free atom's energy plus 0.3 eV as passable, it gave 4 of 5 reported outcomes (3 of them inferred with DFT's help), but not the only one that was blocked, Au at bilayer silica. For K on graphene it gave a binding 46% (0.46 eV) stronger, and a height just over 7% lower, than those on graphite, against marks of 25% and 7%. It met our marks on 6 bond lengths in graphene's holes (1.2% off on average; 4 are EXAFS fits of N-doped carbon powders) and on adatoms' sites and magnetism (5 of 6 right, but not Co's site). The search can miss a lower path or minimum. A second one, with other random starts and twice the effort, moved 5 of 58 random cases' barriers by over 0.1 eV: one down by 0.4 eV (53%), and four up by 8 to 14%. Another learned potential led DFT to a barrier over 0.1 eV lower in 2 of 27 (by 4 to 5%), and to such a deeper minimum in 1 of 28 (by 7% of its binding). Cells about twice as large moved 10 barriers by 0.05 eV on average (1.5% of their mean, but 45% of the smallest), and their binding energies by up to 7%, though the cases that depend most on the k-mesh weren't among them. In 4 cases VASP, on the same structures, differed by up to 0.02 eV in the barrier (at most 8%) and up to 0.13 eV in the binding energy (29% of that one)."], "members": [{"member": "Li", "note": "In r²SCAN+rVV10 a minimum away from the opening lies 0.06 eV deeper.", "r²SCAN+rVV10": 1.22, "HSE06+rVV10": 1.11, "rev-vdW-DF2": 1.18, "RPBE": 0.92}, {"member": "Na", "r²SCAN+rVV10": 0.78, "HSE06+rVV10": 0.62, "rev-vdW-DF2": 0.63, "RPBE": 0.38}, {"member": "Mg", "r²SCAN+rVV10": 0.22, "HSE06+rVV10": 0.23, "rev-vdW-DF2": 0.2, "RPBE": -0.05}, {"member": "Al", "r²SCAN+rVV10": 1.33, "HSE06+rVV10": 1.3, "rev-vdW-DF2": 1.31, "RPBE": 0.89}, {"member": "K", "r²SCAN+rVV10": 1.39, "HSE06+rVV10": 1.23, "rev-vdW-DF2": 1.19, "RPBE": 0.85}, {"member": "Ca", "r²SCAN+rVV10": 1.23, "HSE06+rVV10": 0.92, "rev-vdW-DF2": 1.06, "RPBE": 0.55}, {"member": "Sc", "r²SCAN+rVV10": 1.9, "HSE06+rVV10": 1.61, "rev-vdW-DF2": 1.9, "RPBE": 1.31}, {"member": "Ti", "note": "In r²SCAN+rVV10 a minimum away from the opening lies 0.12 eV deeper.", "r²SCAN+rVV10": 1.67, "HSE06+rVV10": 1.62, "rev-vdW-DF2": 1.97, "RPBE": 1.42}, {"member": "V", "r²SCAN+rVV10": 1.5, "HSE06+rVV10": 1.32, "rev-vdW-DF2": 1.72, "RPBE": 1.2}, {"member": "Cr", "r²SCAN+rVV10": 0.62, "HSE06+rVV10": 0.42, "rev-vdW-DF2": 0.62, "RPBE": 0.16}, {"member": "Mn", "r²SCAN+rVV10": 0.77, "HSE06+rVV10": 0.38, "rev-vdW-DF2": 0.62, "RPBE": 0.23}, {"member": "Fe", "note": "The top is a crossing of two electronic states, and not a smooth saddle. Other functionals would put that crossing elsewhere, so their single points there are probably too low.", "r²SCAN+rVV10": 1.08, "HSE06+rVV10": 0.55, "rev-vdW-DF2": 0.98, "RPBE": 0.44}, {"member": "Co", "r²SCAN+rVV10": 1.29, "HSE06+rVV10": 0.74, "rev-vdW-DF2": 1.17, "RPBE": 0.66}, {"member": "Ni", "r²SCAN+rVV10": 1.45, "HSE06+rVV10": 0.74, "rev-vdW-DF2": 1.79, "RPBE": 1.15}, {"member": "Cu", "note": "The top is a crossing of two electronic states, and not a smooth saddle. Other functionals would put that crossing elsewhere, so their single points there are probably too low.", "r²SCAN+rVV10": 0.89, "HSE06+rVV10": 0.56, "rev-vdW-DF2": 0.69, "RPBE": 0.25}, {"member": "Zn", "r²SCAN+rVV10": 0.2, "HSE06+rVV10": 0.19, "rev-vdW-DF2": 0.15, "RPBE": -0.11}, {"member": "Ga", "r²SCAN+rVV10": 1.16, "HSE06+rVV10": 1.12, "rev-vdW-DF2": 1.16, "RPBE": 0.67}, {"member": "Sr", "r²SCAN+rVV10": 1.23, "rev-vdW-DF2": 1.01, "RPBE": 0.47}, {"member": "Y", "r²SCAN+rVV10": 2.16, "HSE06+rVV10": 2.16, "rev-vdW-DF2": 2.15, "RPBE": 1.51}, {"member": "Zr", "note": "In r²SCAN+rVV10 a minimum away from the opening lies 0.05 eV deeper.", "r²SCAN+rVV10": 2.24, "HSE06+rVV10": 2.4, "rev-vdW-DF2": 2.55, "RPBE": 1.88}, {"member": "Nb", "note": "In r²SCAN+rVV10 a minimum with an atom of the sheet out of its place lies 0.43 eV deeper.", "r²SCAN+rVV10": 2.02, "HSE06+rVV10": 2.08, "rev-vdW-DF2": 2.32, "RPBE": 1.63}, {"member": "Mo", "note": "In r²SCAN+rVV10 a minimum with an atom of the sheet out of its place lies 0.59 eV deeper.", "r²SCAN+rVV10": 0.56, "HSE06+rVV10": 0.59, "rev-vdW-DF2": 0.92, "RPBE": 0.24}, {"member": "Ru", "note": "In r²SCAN+rVV10 a minimum with an atom of the sheet out of its place lies 0.45 eV deeper. In r²SCAN+rVV10 a minimum away from the opening lies 0.06 eV deeper. Another proposed path gave no reliable top, and could be lower. One end of the highest band was in another electronic state than its minimum, and 0.12 eV from it.", "r²SCAN+rVV10": 1.72, "HSE06+rVV10": 1.53, "rev-vdW-DF2": 2.13, "RPBE": 1.28}, {"member": "Rh", "r²SCAN+rVV10": 2.07, "HSE06+rVV10": 1.85, "rev-vdW-DF2": 2.49, "RPBE": 1.7}, {"member": "Pd", "r²SCAN+rVV10": 1.74, "HSE06+rVV10": 1.38, "rev-vdW-DF2": 1.53, "RPBE": 0.94}, {"member": "Ag", "r²SCAN+rVV10": 0.44, "HSE06+rVV10": 0.29, "rev-vdW-DF2": 0.31, "RPBE": -0.15}, {"member": "Cd", "r²SCAN+rVV10": 0.24, "HSE06+rVV10": 0.22, "rev-vdW-DF2": 0.16, "RPBE": -0.14}, {"member": "In", "r²SCAN+rVV10": 1.06, "HSE06+rVV10": 1.02, "rev-vdW-DF2": 1.05, "RPBE": 0.52}, {"member": "Sn", "r²SCAN+rVV10": 1.29, "HSE06+rVV10": 1.32, "rev-vdW-DF2": 1.39, "RPBE": 0.74}, {"member": "Sb", "r²SCAN+rVV10": 0.24, "HSE06+rVV10": 0.25, "rev-vdW-DF2": 0.24, "RPBE": -0.11}, {"member": "Cs", "r²SCAN+rVV10": 1.67, "HSE06+rVV10": 1.54, "rev-vdW-DF2": 1.47, "RPBE": 1.07}, {"member": "Hf", "note": "In r²SCAN+rVV10 a minimum with an atom of the sheet out of its place lies 1.53 eV deeper.", "r²SCAN+rVV10": 2.24, "HSE06+rVV10": 2.16, "rev-vdW-DF2": 2.19, "RPBE": 1.54}, {"member": "W", "note": "In r²SCAN+rVV10 a minimum with an atom of the sheet out of its place lies 1.65 eV deeper.", "r²SCAN+rVV10": 1.37, "HSE06+rVV10": 1.36, "rev-vdW-DF2": 1.61, "RPBE": 0.9}, {"member": "Re", "note": "In r²SCAN+rVV10 a minimum with an atom of the sheet out of its place lies 1.7 eV deeper.", "r²SCAN+rVV10": 0.8, "HSE06+rVV10": 0.55, "rev-vdW-DF2": 0.55, "RPBE": 0.05}, {"member": "Ir", "note": "In r²SCAN+rVV10 a minimum with an atom of the sheet out of its place lies 1.14 eV deeper.", "r²SCAN+rVV10": 2.04, "HSE06+rVV10": 1.85, "rev-vdW-DF2": 2.38, "RPBE": 1.55}, {"member": "Pt", "r²SCAN+rVV10": 2.26, "HSE06+rVV10": 2.06, "rev-vdW-DF2": 2.35, "RPBE": 1.66}, {"member": "Au", "r²SCAN+rVV10": 0.9, "HSE06+rVV10": 0.63, "rev-vdW-DF2": 0.78, "RPBE": 0.21}, {"member": "Pb", "r²SCAN+rVV10": 1.03, "HSE06+rVV10": 1.09, "rev-vdW-DF2": 1.2, "RPBE": 0.53}, {"member": "Bi", "r²SCAN+rVV10": 0.27, "HSE06+rVV10": 0.27, "rev-vdW-DF2": 0.26, "RPBE": -0.11}]}]}